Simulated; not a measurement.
{"formula": "Zr2V3Ru", "space_group": "P6_3/mmc", "property": "vacancy", "of": {"defect": "V vacancy", "charge": 0}, "method": {"name": "r²SCAN supercell, relaxed in a fixed cell", "program": "dft", "known_error": "In 25 pure metals the vacancy's energy was 0.3 eV from the measured one on average and up to 1.1 eV off; no alloy or metallic compound was checked, and of magnetic compounds only two oxides, whose O vacancies were 0.3 and 0.9 eV too high."}, "notes": ["The remaining notes are on the crystal's structure and ground state.", "A real form can lie above another if it is made at high pressure or temperature. DFT can also misrank two forms, as r²SCAN puts rutile above anatase, and hcp Co above bcc."], "caution": "The crystal's structure or ground state is in some doubt; see the notes after the results.", "values": {"formation_energy_with_its_atom_put_in_its_element_eV": null, "element_as": null, "change_of_net_moment_muB": null}, "structure": {"cell": {"a": 5.286, "c": 8.177}, "sites": [["Zr", "4f", "1/3", "2/3", 0.0597], ["V", "6h", 0.8314, 0.6628, 0.25], ["Ru", "2a", 0, 0, 0]], "relaxed_in": "r²SCAN", "starting_structure": "a calculated one from the Materials Project"}, "ground_state": {"method": "r²SCAN", "program": "dft", "energy_above_hull_meV_per_atom": 11, "magnetic_order": "antiferromagnetic", "kind_of_order_is_decided_in_this_method": false}, "notes_on_the_results": {"notes": ["Its energy isn't settled. It changes the moments of atoms over 5.1 Å away by up to 0.8 μB, so the supercell has left the crystal's magnetic state. In a supercell of 48 atoms that repeats every 9.7 Å, the calculation gave 2.84 eV for the vacancy on V, against bcc V (space group Im-3m). A lone vacancy's energy in this crystal may be very different, so nothing here counts as a value. A learned potential (PET-OMat) gave DFT its first guess.", "The remaining notes are on the crystal's structure and ground state.", "The crystal lies 11 meV per atom above another structure of this formula, one built by analogy with a form of Zr₂V₃Fe, in space group R-3m.", "The magnetic order is undecided, since the lowest states are too close to rank with confidence. DFT often gives a metal weak moments that the real one lacks, so this one's may not be real."]}, "run_times": {"this_property": ["The learned potential PET-OMat, relaxations of a supercell with a vacancy (47 atoms, 2 defect positions): 43 s on 16 vCPUs (AMD EPYC).", "r²SCAN relaxation in a fixed cell, 3 runs (3×3×3 k-mesh, spin-polarised): from 3.2 min (47 atoms, 5 steps) to 7.3 min (48 atoms, 4 steps) on 16 vCPUs (AMD EPYC), summing to 14 min.", "r²SCAN single point, 5 runs (spin-polarised): from 51 s (12 atoms, 768 k-points) to 6.7 min (47 atoms, 192 k-points) on 16 vCPUs (AMD EPYC), summing to 18 min.", "r²SCAN single point (12 atoms, 108 k-points, spin-polarised): 72 s on 4 vCPUs (AMD EPYC).", "Together these used 9.0 vCPU-hours.", "Its runs, timed or not, include those on the perfect crystal, but not any shared ones behind its element's energy."]}}